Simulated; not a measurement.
{"formula": "Sc5Zn3", "space_group": "P4/mmm", "property": "altermagnetism and spin splitting", "method": {"name": "r²SCAN", "program": "dft", "known_error": "Its classing of a given order agreed with a second analysis for all 137 antiferromagnets in our tests, so it is as sure as the calculated order and structure."}, "notes": ["The remaining notes are on the crystal's structure and ground state.", "r²SCAN can give a metal moments that are too large, or that the real one lacks, and can choose the wrong order."], "values": {"is_altermagnet": false, "largest_spin_moment_within_a_sphere_μB": 0.36}, "structure": {"cell": {"a": 3.335, "c": 14.536}, "sites": [["Sc", "1a", 0, 0, 0], ["Sc", "2g", 0, 0, 0.2301], ["Sc", "2h", 0.5, 0.5, 0.3839], ["Zn", "1b", 0, 0, 0.5], ["Zn", "2h", 0.5, 0.5, 0.1163]], "relaxed_in": "r²SCAN", "starting_structure": "a calculated one from the Alexandria database"}, "ground_state": {"method": "r²SCAN", "program": "dft", "energy_above_hull_meV_per_atom": 35, "magnetic_order": "antiferromagnetic"}, "notes_on_the_results": {"notes": ["In the calculated order, spins are parallel out to 3.34 Å, and opposed in all of the Sc3–Sc3 pairs at 3.37 Å and in none of the Sc2–Sc2 pairs at 4.72 Å. An element's sites are numbered as they come in the structure. The real crystal's pattern can be another.", "It isn't an altermagnet, since a translation takes one spin's atoms to the other's, which makes the two spins' bands the same at every k-point. None of the orders that were searched is one."]}}